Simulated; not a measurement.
{"formula": "Y3Pd4Sn", "space_group": "Pm", "property": "electric field gradients and quadrupole couplings", "method": {"name": "r²SCAN", "program": "our DFT code", "known_error": "In our tests on 74 crystals, 83 quadrupole couplings of various elements lay typically 10% from the measured ones, and within 25% four times in five, though small ones can be far off."}, "notes": ["The gradients are for atoms at rest. Vzz is the tensor's principal value of largest size. A coupling is the size of eQVzz/h, for the isotope's tabulated quadrupole moment Q (Stone, IAEA, INDC(NDS)-0833, 2021). A site's number counts its element's sites in the structure's order.", "Spin–orbit coupling is left out, which can move the gradients at and beside Sn. In our tests it moved some heavy elements' by next to nothing, and Bi's in Bi₂Se₃ by over half."], "caution": "Some of these results are doubtful; see the notes after them.", "values": {"sites": {"Y1": {"Vzz_1e21_V_per_m2": -4.53, "asymmetry": 0.97}, "Y2": {"Vzz_1e21_V_per_m2": 5.65, "asymmetry": 0.53}, "Y3": {"Vzz_1e21_V_per_m2": 5.56, "asymmetry": 0.14}, "Pd1": {"Vzz_1e21_V_per_m2": 11.6, "asymmetry": 0.82, "Vzz_axis": "towards a neighbouring Y", "isotope": "105Pd", "quadrupole_coupling_size_MHz": 185, "highest_NQR_line_MHz": 50.3}, "Pd2": {"Vzz_1e21_V_per_m2": 12.8, "asymmetry": 0.62, "Vzz_axis": "along a", "isotope": "105Pd", "quadrupole_coupling_size_MHz": 205, "highest_NQR_line_MHz": 57.7}, "Pd3": {"Vzz_1e21_V_per_m2": 9.01, "asymmetry": 0.01, "Vzz_axis": "at 77° to its shortest bond (to Pd)", "isotope": "105Pd", "quadrupole_coupling_size_MHz": 144, "highest_NQR_line_MHz": 43.1}, "Pd4": {"Vzz_1e21_V_per_m2": 9.52, "asymmetry": 0.64, "Vzz_axis": "at 81° to its shortest bond (to Sn)", "isotope": "105Pd", "quadrupole_coupling_size_MHz": 152, "highest_NQR_line_MHz": 42.7}, "Sn": {"Vzz_1e21_V_per_m2": -2.22, "asymmetry": 0.83}}}, "structure": {"cell": {"a": 5.441, "b": 4.528, "c": 6.857, "beta": 90.93}, "sites": [["Y", "1a", 0, 0, 0], ["Y", "1a", 0.2121, 0, 0.4966], ["Y", "1b", 0.5049, 0.5, 0.866], ["Pd", "1a", 0.5217, 0, 0.1591], ["Pd", "1a", 0.7061, 0, 0.6182], ["Pd", "1b", 0.005, 0.5, 0.7106], ["Pd", "1b", 0.2096, 0.5, 0.227], ["Sn", "1b", 0.7208, 0.5, 0.352]], "relaxed_in": "r²SCAN", "starting_structure": "a calculated one from the Open Quantum Materials Database"}, "ground_state": {"method": "r²SCAN", "program": "our DFT code", "energy_above_hull_meV_per_atom": 86, "magnetic_order": "none"}, "notes_on_the_results": {"notes": ["By Löwdin's projections, Pd1's d orbitals hold 9.34 electrons, and dxy + dx²−y² − (dxz + dyz)/2 − dz² is +0.01, with z along the axis of Vzz; Pd2's d orbitals hold 9.36 electrons, and dxy + dx²−y² − (dxz + dyz)/2 − dz² is +0.02, with z along the axis of Vzz; Pd4's d orbitals hold 9.36 electrons, and dxy + dx²−y² − (dxz + dyz)/2 − dz² is −0.03, with z along the axis of Vzz. These counts move charge from anions to cations, so they compare only between sites with like neighbours, and to about 0.03 electron. A positive imbalance makes Vzz more positive, but uneven p orbitals, which aren't counted, often outweigh it.", "The gradient at Pd1, Pd2, Pd3 and Pd4 is what is left of large parts that cancel. In our repeats of gradients over 0.3 × 10²¹ V/m² that passed our other checks, our DFT code's and VASP's sizes differed by over a quarter at 3 of 36 sites of Pd and 12 of 55 of Pt.", "At Y1, Y2, Y3 and Sn, a coarser mesh of k-points may change the gradient by up to a quarter, or by 0.04 × 10²¹ V/m² where it is small.", "Where the asymmetry is near 1, Vzz's sign and axis say little."]}, "run_times": {"this_property": ["Our DFT code, r²SCAN single point with electric field gradients, 2 runs (8 atoms): 35 s (1,080 k-points) and 79 s (2,288 k-points) on 16 vCPUs (Intel Xeon).", "Our DFT code, r²SCAN single point (8 atoms, 540 k-points): 32 s on 16 vCPUs (Intel Xeon).", "Together these used 39 vCPU-minutes."]}}